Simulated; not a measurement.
{"formula": "YF3", "space_group": "Pnma", "property": "point defect", "of": {"defect": "Mg on Y's site"}, "method": {"name": "r²SCAN supercell at one k-point, searched from several starting structures in PBEsol, corrected for its size, and set against HSE06's band edges, with the energies of the states that are stable or nearly so from a larger supercell of 192 atoms", "program": "VASP 6.6.1, with our DFT code for the band edges and the permittivity, and pydefect 0.10.1 for the correction", "known_error": "Twenty-four acceptors' levels were 0.26 eV from measured ones on average, and mostly too deep, and localised holes were up to 0.8 eV too deep; formation energies were 0.5 eV off for Schottky and Frenkel pairs, nearly all in halides, and a like calculation of neutral oxygen vacancies was 0.8 eV off; those tests had no larger supercell, with which 21 acceptors' error fell from 0.22 to 0.16 eV."}, "notes": ["Charges from +3 to −1 were calculated, in a supercell of 96 atoms whose images lie 10.3 Å apart. There, at one mean-value k-point, away from Γ, VASP relaxed 46 defect structures with PBEsol, and then, with r²SCAN, the best at each charge that the defect held. A relaxation stops, often at its first step in the second functional, once it is predicted to gain under 4 meV more in the first or 8 meV in the second, and that gain is counted. One that runs out of steps may have up to 50 meV left. The size correction (after Kumagai and Oba) uses a static permittivity of 9.2 to 14.1 by axis.", "The remaining notes are on the crystal's structure and ground state.", "The gap of a halide in r²SCAN is typically 25 to 35% too narrow, by our tests."], "caution": "Some of these results are doubtful; see the notes after them.", "values": {"host_band_gap_eV": 10.26, "stable_charges": [0, -1], "further_charges_may_be_stable": true, "transition_levels": [{"charges": "0/-1", "above_valence_band_eV": 2.59, "below_conduction_band_eV": 7.67, "kind": "hole localised at the defect"}], "formation_energy_with_fermi_level_at_valence_band_top_eV": {"+1": 2.33, "0": 1.75, "-1": 4.34}, "formation_energy_with_fermi_level_in_mid_gap_eV": -0.79, "growth_for_these_energies": {"favours_the_defect": "most", "chemical_potentials_from_elements_at_0_K_eV": {"Mg": -9.33, "Y": -14.67}, "in_equilibrium_with": ["F₂ gas at 1000 K and 1 bar", "solid MgF₂ from the Materials Project"]}, "unpaired_electrons": {"0": 1, "-1": 0}, "capture_of_a_carrier": {"charge_before": 0, "captures": "electron", "zero_phonon_line_eV": 7.67, "relaxation_energy_eV": 2.73, "mean_phonon_energy_meV": 55, "huang_rhys_factor": 50.0, "classical_barrier_to_nonradiative_capture_eV": 2.23, "emission_peak_if_radiative_eV": 4.94, "emission_width_at_300_K_eV": 1.03}}, "structure": {"cell": {"a": 6.378, "b": 6.862, "c": 4.375}, "sites": [["Y", "4c", 0.1311, 0.25, 0.0621], ["F", "4c", 0.4775, 0.25, 0.912], ["F", "8d", 0.1653, 0.5632, 0.8798]], "relaxed_in": "r²SCAN", "starting_structure": "a measured one from the Crystallography Open Database"}, "ground_state": {"method": "r²SCAN", "program": "our DFT code", "energy_above_hull_meV_per_atom": 0, "magnetic_order": "none"}, "notes_on_the_results": {"notes": ["Aligned by the mean electrostatic potential, HSE06's valence-band top lies 1.10 eV below r²SCAN's, and its conduction-band bottom 0.48 eV above r²SCAN's, whose gap is 8.68 eV with the supercell's settings. Unless it is said below, a deep level stays put while those edges move, so its depth changes by that edge's shift.", "With r²SCAN, VASP also relaxed the states that are stable or nearly so in a larger supercell, of 192 atoms whose images lie 13.7 Å apart, and corrected them likewise. That changed their energies by 0.00 eV at 0 with the hole trapped and +0.03 eV at −1. The results include those changes, while the structures, the relaxation that follows a capture and any other state's energy are the first cell's. Counting from the valence-band top, the first cell alone gave (0/−1) at 2.56 eV.", "At the level (0/−1) the hole is localised on a pair of F that were 2.56 Å apart. Its energy is taken from the orbital that it empties, in the distorted cell with that orbital filled, since r²SCAN would spread it out, and moves with the valence-band top from r²SCAN to HSE06. It isn't known whether the defect can turn positive, since no starting structure put a second hole into the first one's distortion.", "At a charge of −1, it has 8 F at 2.11 to 2.35 Å, where Y had 9 F at 2.29 to 2.50 Å. At a charge of 0 the defect has the localised hole. It is shared by two F, which close from 2.56 to 1.96 Å and hold 56% and 38% of its orbital.", "At a charge of +1 it or the atoms near it can rearrange, but the best such structure that was found misses being stable by 0.58 eV where it comes nearest: it has 7 F at 2.01 to 2.37 Å, where Y had 9 F at 2.29 to 2.50 Å, and lies 0.4 Å off the site.", "At a charge of 0 the defect can capture an electron from the conduction-band bottom, which frees 7.67 eV. The atoms then move, by 3.8 amu^½ Å in mass-weighted distance, and give 2.73 eV to phonons, so the emission peaks at 4.94 eV. Of that relaxation, 0.56 eV is the correction for the cell's size, mostly for the ions' polarisation beyond it. The motion and its forces are only those within the cell. By the forces that set off that motion, the phonons' mean energy is 55 meV, and so the Huang–Rhys factor is 50. That makes the band 0.91 eV wide at half its height in the cold, and 1.03 eV at 300 K. The two states' parabolas cross 2.2 eV up, which is the classical barrier to capture without light. Any error in HSE06's gap passes into these energies. Stiff modes rule the phonons' mean energy, so the Huang–Rhys factor is a lower bound. The electron is taken from its band's edge, though by this method it first traps itself in this crystal, by 1.32 eV, which would lower the zero-phonon line by as much. In our tests in GaN, this method's emission peaks were 0.15 to 0.9 eV too low.", "At a charge of +1 at least one starting structure didn't settle, or rearranged the whole cell, and is left out.", "By this method a hole also traps itself in the perfect crystal, by 1.57 eV, so no more than the rest of its depth binds it to the defect.", "F₂ is taken as no richer than at 1000 K and 1 bar, and all else is at 0 K. With the Fermi level less than 5.92 eV below the conduction-band bottom its energy is below zero, so it would form until it had pushed the Fermi level back.", "Only the nearest neighbours are listed, so longer bonds may be left out. HSE06 often makes so wide a gap too narrow, by a few tenths of an eV or, in the widest, by over 2 eV, so levels may lie further from one edge or both than is given, and one just inside the true gap may be missed. The edges' error also passes into the formation energies of charged states, and of those with a shallow or localised carrier."]}, "run_times": {"this_property": ["Our DFT code, r²SCAN single point (16 atoms, 48 k-points): 14 s on 4 vCPUs (Intel Xeon).", "Our DFT code, HSE06 single point with band energies (16 atoms, 45 k-points, bands at 8 k-points): 62 s on 16 vCPUs (AMD EPYC).", "Our DFT code, r²SCAN single point with band energies (16 atoms, 108 k-points, bands at 4 k-points): 7 s on 4 vCPUs (AMD EPYC).", "Our DFT code, r²SCAN DFPT Γ-point phonons, permittivity and Born charges with their ground state (16 atoms, 48 k-points, further k-points of its own for the field's response): 24 s on 16 vCPUs (AMD EPYC).", "pydefect, finite-size charge corrections, 56 runs: 2 to 3 s each on 4 vCPUs, summing to 2.3 min.", "Its runs, timed or not, include those on the perfect crystal, and any on an element, but not those behind its hull of competing phases."]}}